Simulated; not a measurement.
{"formula": "YNbRu2", "space_group": "P4/mmm", "property": "electric field gradients and quadrupole couplings", "method": {"name": "r²SCAN", "program": "dft", "known_error": "In our tests on 74 crystals, 83 quadrupole couplings of various elements lay typically 10% from the measured ones, and within 25% four times in five, though small ones can be far off."}, "notes": ["The gradients are for atoms at rest. Vzz is the tensor's principal value of largest size. A coupling is the size of eQVzz/h, for the isotope's tabulated quadrupole moment Q (Stone, IAEA, INDC(NDS)-0833, 2021)."], "caution": "Some of these results are doubtful; see the notes after them.", "structure": {"cell": {"a": 3.227, "c": 6.77}, "sites": [["Y", "1a", 0, 0, 0], ["Nb", "1b", 0, 0, 0.5], ["Ru", "2h", 0.5, 0.5, 0.2809]], "relaxed_in": "r²SCAN", "starting_structure": "a calculated one from the Open Quantum Materials Database"}, "values": {"sites": {"Y": {"Vzz_1e21_V_per_m2": -2.92, "asymmetry": 0.0}, "Nb": {"Vzz_1e21_V_per_m2": -0.27, "asymmetry": 0.0, "Vzz_axis": "along c", "isotope": "93Nb", "quadrupole_coupling_size_MHz": 2.08, "highest_NQR_line_MHz": 0.346}, "Ru": {"Vzz_1e21_V_per_m2": 1.97, "asymmetry": 0.0, "isotope": "101Ru", "quadrupole_coupling_size_MHz": 21.9, "highest_NQR_line_MHz": 6.57}}}, "ground_state": {"method": "r²SCAN", "program": "dft", "energy_above_hull_meV_per_atom": 0, "magnetic_order": "none"}, "notes_on_the_results": {"notes": ["By Löwdin's projections, Nb's d orbitals hold 4.03 electrons, and dxy + dx²−y² − (dxz + dyz)/2 − dz² is +0.01, with z along the axis of Vzz. These counts move charge from anions to cations, so they compare only between sites with like neighbours, and to about 0.03 electron. A positive imbalance makes Vzz more positive, but uneven p orbitals, which aren't counted, often outweigh it.", "At Y and Ru, a coarser mesh of k-points may change the gradient by up to a quarter, or by 0.04 × 10²¹ V/m² where it is small."]}, "run_times": {"this_property": ["r²SCAN single point with electric field gradients (4 atoms, 14,256 k-points): 15 s on 16 vCPUs (AMD EPYC).", "r²SCAN single point with electric field gradients (4 atoms, 5,408 k-points): 19 s on 4 vCPUs (AMD EPYC).", "r²SCAN single point (4 atoms, 3,072 k-points): 20 s on 4 vCPUs (AMD EPYC).", "Together these used 6.6 vCPU-minutes."]}}